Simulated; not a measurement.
{"formula": "Sr2AgZn4In3", "space_group": "P-4m2", "property": "electric field gradients and quadrupole couplings", "method": {"name": "r²SCAN", "program": "dft", "known_error": "In our tests on 74 crystals, 83 quadrupole couplings of various elements lay typically 10% from the measured ones, and within 25% four times in five, though small ones can be far off."}, "notes": ["The gradients are for atoms at rest. Vzz is the tensor's principal value of largest size. A coupling is the size of eQVzz/h, for the isotope's tabulated quadrupole moment Q (Stone, IAEA, INDC(NDS)-0833, 2021). A site's number counts its element's sites in the structure's order.", "Spin–orbit coupling is left out, which can move the gradients at and beside In. In our tests it moved some heavy elements' by next to nothing, and Bi's in Bi₂Se₃ by over half.", "At Sr, Ag, Zn1, Zn2 and Zn3, a coarser mesh of k-points may change the gradient by up to a quarter, or by 0.04 × 10²¹ V/m² where it is small."], "caution": "Some of these results are doubtful; see the notes after them.", "structure": {"cell": {"a": 4.567, "c": 11.177}, "sites": [["Sr", "2g", 0, 0.5, 0.2489], ["Ag", "1a", 0, 0, 0], ["Zn", "1c", 0.5, 0.5, 0.5], ["Zn", "1d", 0, 0, 0.5], ["Zn", "2g", 0, 0.5, 0.8721], ["In", "1b", 0.5, 0.5, 0], ["In", "2g", 0, 0.5, 0.6333]], "relaxed_in": "r²SCAN", "starting_structure": "a calculated one from the Alexandria database"}, "values": {"sites": {"Sr": {"Vzz_1e21_V_per_m2": 1.57, "asymmetry": 0.22, "isotope": "87Sr", "quadrupole_coupling_size_MHz": 11.6, "highest_NQR_line_MHz": 1.93}, "Ag": {"Vzz_1e21_V_per_m2": 5.58, "asymmetry": 0.0}, "Zn1": {"Vzz_1e21_V_per_m2": -2.29, "asymmetry": 0.0, "isotope": "67Zn", "quadrupole_coupling_size_MHz": 6.75, "highest_NQR_line_MHz": 2.02}, "Zn2": {"Vzz_1e21_V_per_m2": -1.78, "asymmetry": 0.0, "isotope": "67Zn", "quadrupole_coupling_size_MHz": 5.24, "highest_NQR_line_MHz": 1.57}, "Zn3": {"Vzz_1e21_V_per_m2": 2.24, "asymmetry": 0.44, "isotope": "67Zn", "quadrupole_coupling_size_MHz": 6.62, "highest_NQR_line_MHz": 1.92}, "In1": {"Vzz_1e21_V_per_m2": -3.47, "asymmetry": 0.0, "Vzz_axis": "along c", "isotope": "115In", "quadrupole_coupling_size_MHz": 64.8, "highest_NQR_line_MHz": 10.8}, "In2": {"Vzz_1e21_V_per_m2": 1.29, "asymmetry": 0.69, "Vzz_axis": "along c (towards a neighbouring Zn)", "isotope": "115In", "quadrupole_coupling_size_MHz": 24.0, "highest_NQR_line_MHz": 3.85}}}, "ground_state": {"method": "r²SCAN", "program": "dft", "energy_above_hull_meV_per_atom": 74, "magnetic_order": "none"}, "notes_on_the_results": {"notes": ["At In2, a coarser mesh of k-points changes the gradient by 15%.", "By Löwdin's projections, In1's p orbital along the axis of Vzz holds 1.00 electrons, and the two across it 1.01 each on average; In2's p orbital along the axis of Vzz holds 0.98 electrons, and the two across it 1.01 each on average. These counts move charge from anions to cations, so they compare only between sites with like neighbours, and to about 0.03 electron. In our tests an imbalance of under 0.2 electron followed the gradient poorly."]}, "run_times": {"this_property": ["r²SCAN single point with electric field gradients (10 atoms, 1,620 k-points): 55 s on 16 vCPUs (Intel Xeon).", "r²SCAN single point with electric field gradients (10 atoms, 784 k-points): 96 s on 4 vCPUs (Intel Xeon).", "r²SCAN single point (10 atoms, 384 k-points): 95 s on 4 vCPUs (Intel Xeon).", "Together these used 27 vCPU-minutes."]}}